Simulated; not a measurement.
{"formula": "Rb3KBi2O5", "space_group": "Cm", "property": "electric field gradients and quadrupole couplings", "method": {"name": "r²SCAN", "program": "dft", "known_error": "In our tests on 74 crystals, 83 quadrupole couplings of various elements lay typically 10% from the measured ones, and within 25% four times in five, though small ones can be far off."}, "notes": ["The gradients are for atoms at rest. Vzz is the tensor's principal value of largest size. A coupling is the size of eQVzz/h, for the isotope's tabulated quadrupole moment Q (Stone, IAEA, INDC(NDS)-0833, 2021, and for Bi arXiv:2503.19488). A site's number counts its element's sites in the structure's order. The gradients are calculated with harder PAW data than usual, which can change the gradients at elements other than Bi by about a tenth.", "Spin–orbit coupling is left out, which can move the gradients at and beside Bi. In our tests it moved some heavy elements' by next to nothing, and Bi's in Bi₂Se₃ by over half.", "The remaining notes are on the crystal's structure and ground state.", "With spin–orbit coupling a gap in r²SCAN is usually too narrow, so it needn't be nearer the real one than the gap without."], "caution": "Some of these results are doubtful; see the notes after them.", "values": {"sites": {"Rb1": {"Vzz_1e21_V_per_m2": 8.96, "asymmetry": 0.39, "isotope": "87Rb", "quadrupole_coupling_size_MHz": 28.9, "highest_NQR_line_MHz": 14.8}, "Rb2": {"Vzz_1e21_V_per_m2": 11.8, "asymmetry": 0.22, "isotope": "87Rb", "quadrupole_coupling_size_MHz": 38.0, "highest_NQR_line_MHz": 19.1}, "Rb3": {"Vzz_1e21_V_per_m2": -3.42, "asymmetry": 0.12, "isotope": "87Rb", "quadrupole_coupling_size_MHz": 11.0, "highest_NQR_line_MHz": 5.53}, "K": {"Vzz_1e21_V_per_m2": -0.71, "asymmetry": 0.11, "isotope": "39K", "quadrupole_coupling_size_MHz": 1.04, "highest_NQR_line_MHz": 0.522}, "Bi1": {"Vzz_1e21_V_per_m2": -58.8, "asymmetry": 0.88, "Vzz_axis": "at 53° to its shortest bond (to O)", "isotope": "209Bi", "quadrupole_coupling_size_MHz": 600, "highest_NQR_line_MHz": 93.4}, "Bi2": {"Vzz_1e21_V_per_m2": -60.0, "asymmetry": 0.91, "Vzz_axis": "at 53° to its shortest bond (to O)", "isotope": "209Bi", "quadrupole_coupling_size_MHz": 613, "highest_NQR_line_MHz": 94.9}, "O1": {"Vzz_1e21_V_per_m2": 8.43, "asymmetry": 0.49, "isotope": "17O", "quadrupole_coupling_size_MHz": 5.22, "highest_NQR_line_MHz": 1.5}, "O2": {"Vzz_1e21_V_per_m2": 8.38, "asymmetry": 0.23, "isotope": "17O", "quadrupole_coupling_size_MHz": 5.19, "highest_NQR_line_MHz": 1.54}, "O3": {"Vzz_1e21_V_per_m2": 8.58, "asymmetry": 0.25, "isotope": "17O", "quadrupole_coupling_size_MHz": 5.31, "highest_NQR_line_MHz": 1.58}}}, "structure": {"cell": {"a": 9.91, "b": 6.732, "c": 7.926, "beta": 99.33}, "sites": [["Rb", "2a", 0, 0, 0], ["Rb", "2a", 0.0212, 0, 0.5229], ["Rb", "2a", 0.3348, 0, 0.3652], ["K", "2a", 0.6654, 0, 0.6385], ["Bi", "2a", 0.3627, 0, 0.8491], ["Bi", "2a", 0.6732, 0, 0.1926], ["O", "2a", 0.5772, 0, 0.934], ["O", "4b", 0.0713, 0.272, 0.2808], ["O", "4b", 0.3663, 0.228, 0.6836]], "relaxed_in": "r²SCAN", "starting_structure": "a calculated one from the Open Quantum Materials Database"}, "ground_state": {"method": "r²SCAN", "program": "dft", "energy_above_hull_meV_per_atom": 34, "magnetic_order": "none"}, "notes_on_the_results": {"notes": ["By Löwdin's projections, Bi1's p orbital along the axis of Vzz holds 0.89 electrons, and the two across it 0.62 each on average; Bi2's p orbital along the axis of Vzz holds 0.89 electrons, and the two across it 0.62 each on average. These counts move charge from anions to cations, so they compare only between sites with like neighbours, and to about 0.03 electron. In our tests such counts followed large changes of a gradient, but not always those of about 10%.", "Where the asymmetry is near 1, Vzz's sign and axis say little.", "The remaining notes are on the crystal's structure and ground state.", "Without spin–orbit coupling, a wide gap in r²SCAN of an oxide of Bi is typically within about 10% of the measured edge of absorption."]}, "run_times": {"this_property": ["r²SCAN single point with electric field gradients (11 atoms, 192 k-points, 800 eV cutoff): 95 s on 4 vCPUs (Intel Xeon).", "r²SCAN single point (11 atoms, 192 k-points): 36 s on 4 vCPUs (Intel Xeon).", "Together these used 8.7 vCPU-minutes."]}}